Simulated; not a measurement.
{"material": "A free film of polar orthorhombic (Pca2₁) HfO2 with (001) faces, 3 layers of cations thick, at its crystal's own lattice, bare", "series": ["A free film of polar orthorhombic (Pca2₁) HfO2 with (001) faces, at its crystal's own lattice, bare. What changes is the thickness.", "A free film of HfO2 with faces that come from the fluorite cube's {100}, 3 layers of cations thick, at its crystal's own lattice, bare. What changes is the phase and its face.", "A free film of a compound in the phase polar orthorhombic (Pca2₁) with (001) faces, 3 layers of cations thick, at its crystal's own lattice, bare. What changes is the compound.", "A free film of polar orthorhombic (Pca2₁) HfO2 with (001) faces, 3 layers of cations thick, at its crystal's own lattice. What changes is what cancels the polarisation's bound charge."], "method": "Plane-wave PAW DFT in VASP 6.6.1, with static nuclei and a 600 eV cutoff, on a neutral periodic film of Hf6O12 with 14 Å of vacuum and a dipole correction. It was cut from the crystal's r²SCAN+rVV10 structure (indexed on a cell of 5.225, 5.015 and 5.038 Å at 90.0°, 90.0° and 90.0°), with a face of 5.015 × 5.225 Å at 90.0°. Energies are on a 2×2 k-mesh that is shifted off Γ. Levels are on a 2×2 one with Γ, which can miss a band's edge, and so are HSE06's energies, as differences from r²SCAN+rVV10's. One-shot HSE06 is HSE06's energy and levels on r²SCAN+rVV10's orbitals, without self-consistency. There is no vibrational energy, substrate or electrode. The learned potential PET-MAD, with an electrostatic term of ours, relaxed 298 arrangements of a face on 1 cut between the layers of cations, with the inside held, and then 24 whole films. It also relaxed 2 starts made from the forms that like films take at another thickness or strain, in a smaller cell or in a like compound. With steps from PET-MAD, r²SCAN+rVV10 relaxed 3 structures, and this is the lowest that keeps the phase. The others ended -1.74 and -2.76 eV from it. No larger cell was searched, and no other phase unless this film or a like one fell into it. Every atom was free, with no symmetry. The other functionals' values are single points on that structure and on its crystal's. By our own marks, a film keeps its phase if at most a twentieth of its middle layers' bonds break, as few are new, and as vectors they lie within 0.35 Å of the crystal's on average. A bond that moves by over 1.2 Å counts as broken.", "known_errors": ["r²SCAN+rVV10's bare surface energies, as means over Wulff shapes, against 17 measured on oxides, nearly all by calorimetry on powders: 28% off on average (our mark is 25%), and 7 are too large in size; the changes between them are 79% off (mark 50%), and 37 of 49 go the right way. This missed our marks. The measurements disagree too: monoclinic ZrO2 has 3.45 J/m² by its heat of solution (Radha et al., 2009), and 1.93 by that of adsorbing water (Drazin and Castro, 2015).", "r²SCAN+rVV10's shifts of the outer atoms, against 18 from diffraction on TiO2, Al2O3, MgO and ZnO: 64% off on average (our mark is 40%), and 12 are too large in size; 16 of 18 have the right sign. This missed our marks.", "The crystals' ionisation energies in HSE06, one-shot or self-consistent, against 9 from photoemission on oxides and GaN: 7% off on average (our mark is 10%), and 3 are too large in size; the changes between them are 71% off (mark 50%), and 24 of 27 go the right way. This missed our marks.", "A search with twice the effort, from another seed, found a lower form, by over 0.02 J/m², in 0 of 40 bare films that keep their phase. The largest gain was 0.00 J/m², or 0% of their mean surface energy.", "The records give the forms so found, but a film with no such start may have missed as much.", "In PBEsol, Quantum ESPRESSO's energies for each area differ from VASP's by 1.1% on average, in 82 of our bare films.", "On average over the 348 of our bare HfO2 films that had both, one-shot HSE06 differs from self-consistent HSE06 by 0.3% in the energy for each area, +0.05 eV (+0.6%) in the ionisation energy and +0.13 eV (+2.5%) in the gap.", "Another code, our DFT code, with its own PAW files, puts the polar, antipolar and tetragonal crystals' r²SCAN+rVV10 energies over the monoclinic's within 2.1 meV per cation of VASP's, and within 3.5%."], "doubts": ["Some of these results are doubtful; see the notes after them."], "thickness_at_the_crystal's_density_nm": 0.76, "r²SCAN+rVV10_phase": "Of the 28 bonds that its middle has as cut, it has broken 0, and it has made 0 new. As vectors they lie 0.25 Å from the crystal's. The coordination there is 6.1. So it keeps its phase. It is only metastable, as another film that was found lies 2.76 eV a cell (459 meV per cation) lower in r²SCAN+rVV10, at the same lattice. Of the 28 bonds that that one's middle has as cut, it has broken 11, and it has made 3 new. As vectors they lie 0.89 Å from the crystal's. The coordination there is 5.7. So it has left its phase, as it was cut. Of the compound's crystals that we calculated, each turned and strained to fit, the nearest to its middle is tetragonal (P4₂/nmc), with the atoms a root-mean-square 0.28 Å off, and the next is cubic P-43m (the rhombohedral R3m phase before any strain), at 0.37 Å. That is no close fit.", "energies": {"about": "The film's energy over that of its crystal, for the area of its two faces, so it's their mean.", "excess_energy_J_per_m2": {"r²SCAN+rVV10": 2.694, "r²SCAN": 2.438, "PBEsol": 2.306, "LDA": 2.551, "one-shot HSE06": 2.276, "HSE06": 2.269, "spread_as_percent_of_the_main_value": 16}, "the_compound's_usual_phase": "monoclinic (P2₁/c)", "the_film's_energy_over_that_phase's_crystal_meV_per_cation": {"r²SCAN+rVV10": 1513.2, "r²SCAN": 1390.4, "PBEsol": 1316.9, "LDA": 1439.0, "one-shot HSE06": 1312.6, "HSE06": 1309.5}, "its_own_crystal's_part_of_that_meV_per_cation": {"r²SCAN+rVV10": 44.8, "r²SCAN": 61.7, "PBEsol": 60.0, "LDA": 48.6, "one-shot HSE06": 71.9, "HSE06": 72.4}}, "r²SCAN+rVV10_stress": {"about": "The film's stress beyond its crystal's, as the mean of its two faces. It's positive where a face would shrink, and x is along the cell's first axis.", "excess_stress_N_per_m": {"xx": 0.75, "yy": -3.31, "xy": 0.01}}, "r²SCAN+rVV10_polarisation": {"the_crystal's_bound_charge_by_formal_charges": "0.91 e on each face of the cell (56 μC/cm²), positive on the bottom", "cations'_mean_shift_against_the_anions_along_x_y_and_the_normal_A": {"in_the_crystal": [0.0, 0.0, -0.287], "in_the_film's_middle": [0.001, 0.016, -0.128]}, "about_that_shift": "The film's is the crystal's, plus the mean change in each middle cation's offset from the centre of the 8 anions that are its nearest in the unstrained crystal. ", "that_shift_in_the_middle_along_the_crystal's_as_percent_of_it": 45}, "levels_eV": {"the_top's_vacuum_over_the_bottom's": {"r²SCAN+rVV10": 2.63, "r²SCAN": 2.64, "PBEsol": 2.39, "LDA": 2.37, "HSE06": 2.8}, "about_the_edges": "Against the vacuum beside each face. The film's own edges are its last filled and first empty levels, wherever in the film they lie. The crystal's edges are those of the bulk, placed by the mean potential at the middle layers' cations, so they leave out surface states and confinement.", "the_film's_own_edges": {"r²SCAN+rVV10": {"top": {"ionisation_energy": 7.22, "electron_affinity": 5.02}, "bottom": {"ionisation_energy": 4.6, "electron_affinity": 2.39}, "gap": 2.2}, "one-shot HSE06": {"top": {"ionisation_energy": 7.97, "electron_affinity": 4.73}, "bottom": {"ionisation_energy": 5.35, "electron_affinity": 2.11}, "gap": 3.24}, "HSE06": {"top": {"ionisation_energy": 7.95, "electron_affinity": 4.93}, "bottom": {"ionisation_energy": 5.15, "electron_affinity": 2.13}, "gap": 3.02}}, "the_crystal's_edges": {"r²SCAN+rVV10": {"top": {"ionisation_energy": 8.98, "electron_affinity": 3.97}, "bottom": {"ionisation_energy": 6.35, "electron_affinity": 1.35}, "gap": 5.01}, "one-shot HSE06": {"top": {"ionisation_energy": 9.73, "electron_affinity": 3.46}, "bottom": {"ionisation_energy": 7.11, "electron_affinity": 0.84}, "gap": 6.27}, "HSE06": {"top": {"ionisation_energy": 9.82, "electron_affinity": 3.64}, "bottom": {"ionisation_energy": 7.01, "electron_affinity": 0.84}, "gap": 6.18}}}, "r²SCAN+rVV10_structure": {"about": "Coordinations are Hoppe's effective ones, with their weighted bond lengths. An anion's charge is Bader's, with its hydrogens'. A face's anions are those down to 1.2 Å under its outer layer of cations.", "space_group_within_0.05_A": "Pc", "its_cut_leaves_two_like_faces": false, "the_crystal": {"coordination": 6.8, "bond_A": 2.131, "bader_charge_e": 2.66, "anions": ["4 O on 3 cations at 2.10 Å, -1.32 e", "4 O on 4 cations at 2.17 Å, -1.34 e"]}, "layers_of_cations_from_the_top": {"coordination": [5.1, 6.1, 4.7], "bond_A": [2.071, 2.096, 2.02], "bader_charge_e": [2.59, 2.65, 2.57]}, "spacings_between_them_A": [2.5, 2.44], "their_changes_from_the_crystal's_percent": [-0.8, -3.2], "each_face's_anions_and_any_foreign_ones_inside": {"top": ["2 O on 2 cations at 1.95 Å, -1.19 e", "2 O on 3 cations at 2.17 Å, -1.33 e"], "bottom": ["2 O on 2 cations at 1.99 Å, -1.29 e", "2 O on 4 cations at 2.25 Å, -1.38 e"]}, "cell_A": [[5.015, 0.0, 0.0], [0.0, 5.225, 0.0], [0.0, 0.0, 20.8]], "fractional_positions": {"O": "0.5188 0.7184 0.6633; 0.4826 0.2185 0.6633; 0.9321 0.1143 0.5759; 0.0694 0.6142 0.5758; 0.5421 0.7560 0.5421; 0.4596 0.2560 0.5420; 0.9292 0.3711 0.4576; 0.0724 0.8711 0.4575; 0.5477 0.7611 0.4166; 0.4536 0.2613 0.4165; 0.8983 0.1436 0.3368; 0.1031 0.6437 0.3367", "Hf": "0.3066 0.9619 0.6120; 0.6950 0.4620 0.6120; 0.7339 0.0366 0.4919; 0.2681 0.5367 0.4918; 0.7836 0.4749 0.3746; 0.2183 0.9749 0.3745"}}, "notes_on_the_results": {"doubts": ["By formal charges, the crystal's polarisation and any moved ions leave over 11 μC/cm² on each face. So its energy and stress include those of the field and the changed polarisation throughout it, and aren't its faces' own.", "Any faces with which it leaves its phase are passed over, so its faces needn't be those that it has at other thicknesses.", "No barrier towards the lower film was calculated, so this one may only rest on a shoulder on the way there."]}, "run_times": ["a crystal's r²SCAN+rVV10 relaxation in VASP, with steps from PET-MAD, 6 runs (12 atoms): 264 to 519 s each on 8 vCPUs (AMD EPYC).", "a search of the faces with the learned potential PET-MAD, 2 runs (18 atoms): 142 to 553 s each on 16 vCPUs (AMD EPYC).", "a film's r²SCAN+rVV10 relaxation in VASP, with steps from PET-MAD, 3 runs (18 atoms): 274 to 335 s each on 8 vCPUs (AMD EPYC, Intel Xeon).", "relaxations with the learned potential PET-MAD (18 atoms): 35 s on 8 vCPUs (AMD EPYC).", "a film's single points in VASP, in r²SCAN+rVV10, r²SCAN, PBEsol and the LDA, with Bader's charges by critic2 (18 atoms): 410 s on 8 vCPUs (AMD EPYC).", "a film's one-shot HSE06 single point in VASP, after one in r²SCAN+rVV10 (18 atoms): 124 s on 16 vCPUs (AMD EPYC).", "a film's HSE06 single point in VASP, after one in r²SCAN+rVV10 (18 atoms): 485 s on 16 vCPUs (AMD EPYC).", "a crystal's single points in VASP, in r²SCAN+rVV10, r²SCAN, PBEsol and the LDA, with Bader's charges by critic2, 2 runs (12 atoms): 144 to 257 s each on 8 vCPUs (AMD EPYC).", "a crystal's one-shot HSE06 single point in VASP, after one in r²SCAN+rVV10, 3 runs (12 atoms): 109 to 135 s each on 8 vCPUs (AMD EPYC).", "a crystal's HSE06 single point in VASP, after one in r²SCAN+rVV10 (12 atoms): 427 s on 16 vCPUs (AMD EPYC).", "a crystal's HSE06 single point in VASP, after one in r²SCAN+rVV10, 2 runs (12 atoms): 583 to 599 s each on 32 vCPUs (AMD EPYC).", "a crystal's r²SCAN+rVV10 relaxation in VASP, with steps from PET-MAD, 3 runs (12 to 24 atoms): 415 to 482 s each on 16 vCPUs (AMD EPYC).", "a crystal's single points in VASP, in r²SCAN+rVV10, r²SCAN, PBEsol and the LDA, with Bader's charges by critic2 (12 atoms): 176 s on 16 vCPUs (AMD EPYC)."]}